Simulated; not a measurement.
{"subject": "Segregation of N to the coincidence interface of Ir(111) with Ti-terminated TiN(111)", "series": ["Guests at the coincidence interface of Ir(111) with Ti-terminated TiN(111), in which the guest changes", "N at the interfaces of Ir (fcc), in which the other material or the faces that meet changes"], "method": "Plane-wave PAW r²SCAN, at a cutoff of 570 eV, with no spin–orbit coupling, zero-point energy or entropy. The periodic cell has 187 sites and one guest for every 1.02 nm² of the interface, 10.9 Å from its images. Its size is fixed, and its second interface, whose atoms are held, is 13.4 Å away across the Ir. The learned potential PET-MAD proposed forms at the interface from 72 starts. r²SCAN relaxed 7 of those forms, mostly the likeliest to be lowest. The perfect crystal, in a cell of 108 sites, was searched likewise. The starts had the guest both on sites and in holes, and an atom that it replaces goes to the perfect crystal. A guest beside a vacancy wasn't tried, and a large one may lie lower there. Nor was it tried on the sites of the TiN or inside that, where it may lie lower. Relaxations ran to 0.015 eV/Å, looser than the program's default, on 4 k-points with a Gaussian smearing of 0.25 eV. Each energy is a single point on 25 k-points, at a smearing of 0.15 eV, with a search for lower electronic states, extrapolated to no smearing. In those the program solves a few k-points and interpolates to the rest, which isn't its default, and the search's trials take a coarser mesh. The other cells' meshes are about as dense. The other methods are such single points on r²SCAN's lowest structures, scaled to their own volume of Ir: PBEsol (480 eV, lengths × 0.9959) and RPBE (480 eV, lengths × 1.011). Neighbours are an element's atoms up to 1.25 times as far as its nearest. A segregation energy is a form's energy less that of the guest's lowest form in the perfect crystal, so a negative one means that the interface binds it. Whether the guest would dissolve or precipitate isn't tested.", "known_errors": "In our tests on 6 cases at interfaces, twice the area moved the lowest segregation energy by 0.04 eV on average (8% of the mean size, and at most 0.11 eV), and the change in the work of separation by 0.07 eV on average (8% of the mean size, and at most 0.18 eV). Harder searches on other potentials found a form over 0.05 eV lower, in the bulk or at the interface, in none of 20 random cases, and on the faces in 4 of 20. None of those tests had a compound wire or SiO2. ", "lab_check": "Too few measurements could be compared to pass or fail our segregation energies at interfaces. Against the only one, a loosely measured enthalpy at Al's interface with Al₂O₃, r²SCAN bound the guest too weakly, by 57% of the measured size.", "clean_interface": {"method": "r²SCAN", "surface_cells_of_wire_and_partner": [16, 13], "angle_between_their_shortest_lattice_vectors_deg": 13.9, "wire_strain_percent": 0, "partner_principal_strains_percent": [0.8, 0.8], "wire_thickness_A": 13.4, "partner_thickness_A": 9.4, "wire_atoms_in_a_full_layer": 16, "wire_atoms_added_at_the_interface": 0, "wires_outer_layers": [{"atoms": 16, "spacing_from_the_partners_first_layer_A": 2.2}], "pairs_across_the_interface": {"Ir-N": {"shortest_A": 3.36}, "Ir-Ti": {"shortest_A": 2.41, "within_3.61_A": {"pairs_per_nm2": 46.9, "mean_A": 2.88}}}, "work_of_separation_J_m2": 5.85, "work_of_parting_one_layer_within_the_wire_J_m2": 3.65, "found_by": "learned potentials' searches over translations and the number of the wire's atoms, with the lowest forms relaxed in r²SCAN. The orientation and termination were chosen, and the interface was kept sharp."}, "in_the_perfect_crystal": [{"form": "interstitial", "r²SCAN": {"nearest_site_of_the_clean_cell_A": 1.66, "guest_to_neighbours_A": {"Ir": [1.9, 1.9, 1.9, 1.9]}, "guest_Voronoi_volume_A3": 10.3, "largest_move_of_the_host_A": 0.24, "guest_Bader_charge_e": -0.93}}, {"form": "in place of Ir", "r²SCAN": {"site_without_the_guest": {"neighbours": "12 Ir at a mean 2.72 Å", "Voronoi_volume_A3": 14.2}, "guest_off_that_site_A": 1.07, "guest_to_neighbours_A": {"Ir": [1.96, 1.96, 1.96]}, "guest_Voronoi_volume_A3": 13.2, "largest_move_of_the_host_A": 0.06, "guest_Bader_charge_e": -0.76, "above_the_lowest_eV": 0.93}}], "at_the_interface": [{"form": "interstitial, on the plane", "such_places_per_nm2": 0.98, "r²SCAN": {"nearest_site_of_the_clean_cell_A": 1.94, "guest_to_neighbours_A": {"Ir": [2.02, 2.03, 2.03], "Ti": [2.14, 2.15, 2.15]}, "guest_Voronoi_volume_A3": 9.6, "largest_move_of_the_host_A": 0.09, "guest_Bader_charge_e": -1.27, "segregation_energy_eV": -2.58}}, {"form": "interstitial, on the plane", "such_places_per_nm2": 2.93, "r²SCAN": {"nearest_site_of_the_clean_cell_A": 1.75, "guest_to_neighbours_A": {"Ir": [1.97, 2.03, 2.07], "Ti": [1.98, 2.15, 2.17]}, "guest_Voronoi_volume_A3": 8.8, "largest_move_of_the_host_A": 0.23, "guest_Bader_charge_e": -1.33, "segregation_energy_eV": -2.4}}, {"form": "interstitial, on the plane", "such_places_per_nm2": 2.93, "r²SCAN": {"nearest_site_of_the_clean_cell_A": 1.75, "guest_to_neighbours_A": {"Ir": [1.96, 1.98, 2.06], "Ti": [2.0, 2.03]}, "guest_Voronoi_volume_A3": 9.2, "largest_move_of_the_host_A": 0.23, "guest_Bader_charge_e": -1.28, "segregation_energy_eV": -2.14}}, {"form": "interstitial, 0.2 Å from the plane, towards the TiN", "such_places_per_nm2": 2.93, "r²SCAN": {"nearest_site_of_the_clean_cell_A": 1.81, "guest_to_neighbours_A": {"Ti": [1.96, 1.96, 2.02], "Ir": [1.98, 2.05], "N": [2.66, 2.74, 2.78]}, "guest_Voronoi_volume_A3": 9.1, "largest_move_of_the_host_A": 0.18, "guest_Bader_charge_e": -1.33, "segregation_energy_eV": -2.11}}, {"form": "interstitial, on the plane", "such_places_per_nm2": 2.93, "r²SCAN": {"nearest_site_of_the_clean_cell_A": 1.78, "guest_to_neighbours_A": {"Ti": [2.0, 2.13, 2.18], "Ir": [2.02, 2.05, 2.11], "N": [2.47]}, "guest_Voronoi_volume_A3": 9.3, "largest_move_of_the_host_A": 0.27, "guest_Bader_charge_e": -1.31, "segregation_energy_eV": -2.04}}, {"form": "interstitial, 0.2 Å from the plane, towards the TiN", "such_places_per_nm2": 2.93, "r²SCAN": {"nearest_site_of_the_clean_cell_A": 1.61, "guest_to_neighbours_A": {"Ti": [1.93, 1.95, 2.07], "Ir": [1.95, 2.08]}, "guest_Voronoi_volume_A3": 9.3, "largest_move_of_the_host_A": 0.34, "guest_Bader_charge_e": -1.33, "segregation_energy_eV": -1.83}}], "lowest_form": {"segregation_energy_eV": {"r²SCAN": -2.58, "PBEsol": -2.81, "RPBE": -2.42}, "agreement": "The methods agree on the sign. In r²SCAN, PBEsol and RPBE the interface binds the guest. They span 0.39 eV, or 14% of the largest."}, "cohesion": {"method": "The cell is parted between its two materials by 13 Å of vacuum, with a dipole correction, and relaxed. The change in the work of separation is the guest's energy on the faces less that in its lowest form at the interface (Rice and Wang's measure), so a positive one strengthens it and a negative one embrittles it. This is ideal brittle parting, with no plasticity, and it matters only as far as the guest gathers there. r²SCAN relaxed 3 of the potential's forms on the faces. The two materials stay joined at the cell's second interface.", "lab_check": "This sort missed its lab check, of the sign of a guest's effect on adhesion. With the guest in the lowest form that counted on either face, r²SCAN (in some cases r²SCAN+rVV10) had the right sign in 12 of 13 cases where it lowers a measured adhesion, and in 6 of 11 where it raises one (3 of 11 before we found values on oxides' faces unsound, and stopped counting them). With the guest kept on the wire's face those were 9 of 13 and 9 of 11. Most of the measurements are loose, and a bare face can be far more reactive than a real one.", "doubts": ["Some of these results are doubtful; see the notes after them."], "with_the_guest_on_the_face_of_the_wire": {"form": "added, 1.1 Å beyond the outermost plane of the face of Ir", "r²SCAN": {"guest_to_neighbours_A": {"Ir": [1.94, 1.94, 1.94]}, "largest_move_of_the_host_A": 0.11, "guest_Bader_charge_e": -0.8, "change_in_work_function_eV": 0.02, "segregation_energy_eV": -3.1}, "change_in_work_of_separation_eV_per_guest": {"r²SCAN": -0.52, "PBEsol": -0.46, "RPBE": -0.67}, "at_this_coverage": {"r²SCAN": {"J_m2": -0.08, "percent_of_the_clean_work": -1.4}}, "agreement": "The methods agree on the sign. In r²SCAN, PBEsol and RPBE it lowers the work of this parting, which isn't the easiest. They span 0.21 eV, or 31% of the largest."}, "with_the_guest_on_the_face_of_the_other_material": {"form": "added, 1.1 Å beyond the outermost plane of the face of TiN", "r²SCAN": {"guest_to_neighbours_A": {"Ti": [1.93, 1.93, 1.93]}, "largest_move_of_the_host_A": 0.15, "guest_Bader_charge_e": -1.51, "change_in_work_function_eV": 0.04, "segregation_energy_eV": -5.48}, "change_in_work_of_separation_eV_per_guest": {"r²SCAN": -2.9, "PBEsol": -2.6, "RPBE": -2.88}, "at_this_coverage": {"r²SCAN": {"J_m2": -0.45, "percent_of_the_clean_work": -7.8}}, "agreement": "The methods agree on the sign. In r²SCAN, PBEsol and RPBE it lowers the work of separation of the interface. They span 0.30 eV, or 10% of the largest."}, "notes_on_the_results": {"doubts": ["In r²SCAN, PBEsol and RPBE, on the faces, the cell without the guest is magnetic, and the guest can change its moments.", "The clean Ir parts more easily within itself, so this isn't where the joint would break, and its own atoms may also gain by staying on the other face."]}}, "structure": {"about": "The lowest form at the interface, relaxed in r²SCAN, in Å, from the guest outwards. The interface is normal to z.", "cell": [[10.875, 0.0, 0.0], [-5.437, 9.418, 0.0], [5.437, -3.139, 22.777]], "atoms": "N 0.00 0.00 0.00; Ir 1.36 -0.84 -1.25; Ir -1.41 -0.75 -1.24; Ir 0.05 1.60 -1.24; Ti -0.51 1.70 1.19; Ti -1.22 -1.31 1.19; Ti 1.74 -0.42 1.19; N 1.23 1.24 2.30; N -1.69 0.44 2.30; N 0.47 -1.69 2.30; Ir -0.09 -3.14 -1.04; Ir 2.77 1.50 -1.05; Ir -2.68 1.66 -1.04; Ir 0.00 0.00 -3.45; Ti 0.00 -0.01 3.53; Ti -3.39 0.91 1.15; Ti 2.50 2.48 1.15; Ti 0.90 -3.41 1.15; N -0.85 3.39 2.33; N -2.51 -2.44 2.33; N 3.37 -0.96 2.33; Ir 4.03 -0.83 -1.05; Ir -2.74 -3.07 -1.05; Ir -1.29 3.92 -1.05; Ir 2.67 -3.18 -1.04; Ir 1.42 3.91 -1.05; Ir -4.10 -0.72 -1.04; Ir -1.40 -2.34 -3.36; Ir 2.73 -0.04 -3.37; Ir -1.33 2.39 -3.36; Ir 1.35 -2.39 -3.36; Ir -2.75 0.03 -3.36; Ir 1.40 2.37 -3.36; Ti -2.11 2.17 3.51; Ti 0.84 2.91 3.51; Ti -2.94 -0.74 3.51; Ti 2.94 0.74 3.51; Ti -0.82 -2.91 3.51; Ti 2.11 -2.18 3.51; Ti -2.55 3.86 1.13; Ti -2.07 -4.15 1.13; Ti 3.81 -2.63 1.14; Ti 4.63 0.27 1.13; N -0.42 1.69 4.74; N -1.25 -1.21 4.74; N 1.68 -0.48 4.74; N -3.77 2.62 2.30; N 4.16 1.95 2.30; N -0.39 -4.59 2.30; N 2.08 4.14 2.33; N -4.62 -0.28 2.33; N 2.55 -3.87 2.33; Ir -5.41 1.59 -1.00; Ir -4.07 2.38 -3.33; Ir 4.08 -2.38 -3.33; Ir -4.10 -2.34 -3.33; Ir 0.02 4.73 -3.33; Ir -4.11 3.95 -1.00; Ir -0.01 -1.58 -5.57; Ir 1.38 0.79 -5.57; Ir -1.37 0.80 -5.57; N -3.35 0.95 4.74; N 2.51 2.43 4.74; N 0.85 -3.39 4.74; Ti 1.25 1.21 5.98; Ti -1.68 0.47 5.98; Ti 0.43 -1.69 5.98; Ti 5.01 -1.45 3.51; Ti -5.03 1.44 3.52; Ti 3.77 3.64 3.52; Ti 1.27 -5.09 3.52; Ir 5.44 -3.14 -1.00; Ir -2.71 4.71 -3.32; Ir -5.44 -0.01 -3.32; Ti -5.44 3.13 1.16; Ir -2.74 -1.56 -5.55; Ir 2.72 -1.59 -5.55; Ir 0.02 3.15 -5.55; N -2.50 3.85 4.75; N -2.08 -4.10 4.75; N 4.59 0.24 4.75; N 3.77 -2.66 4.76; N 5.44 -3.14 2.35; Ti -0.82 3.37 5.99; Ti -2.50 -2.40 5.99; Ti 3.33 -0.97 5.99; Ir -1.37 -3.92 -5.55; Ir -2.72 3.15 -5.55; Ir 4.08 0.78 -5.55; Ir 1.36 -3.94 -5.55; Ir -4.09 0.80 -5.56; Ti 4.19 -4.36 3.51; Ti 6.70 -1.99 1.14; N 0.00 0.00 7.13; Ti -3.77 2.64 5.97; Ti 4.17 1.94 5.97; Ti -0.40 -4.59 5.97; Ti 2.51 -3.89 5.98; Ti 5.81 -4.81 1.14; N -2.07 2.14 7.16; N -0.81 -2.87 7.16; N 2.89 0.72 7.16; N -2.93 -0.70 7.17; N 0.86 2.88 7.17; N 2.07 -2.19 7.17; N -5.44 3.14 4.74; Ir -6.80 3.89 -1.00; Ir -6.78 2.34 -3.33; Ir -1.37 -0.78 -7.75; Ir 1.37 -0.80 -7.75; Ir 0.01 1.58 -7.75; Ir 5.43 -1.57 -5.54; Ir 4.08 -3.93 -5.54; Ir -5.46 4.71 -3.33; Ir -0.02 -3.15 -7.76; Ir 2.74 1.56 -7.76; Ir -2.72 1.59 -7.76; Ir -5.44 3.14 -5.55; N 6.69 -1.93 4.76; Ti -0.37 1.66 8.34; Ti -1.25 -1.15 8.34; Ti 1.63 -0.51 8.34; Ti 6.26 -0.24 5.98; Ti 5.44 -3.14 6.03; Ti 7.12 -3.61 3.51; Ir 2.72 -3.14 -7.76; Ir 1.36 3.92 -7.76; Ir -4.08 -0.78 -7.76; Ir -2.73 -3.14 -7.76; Ir 4.09 -0.79 -7.76; Ir -1.36 3.94 -7.76; N 4.97 -1.47 7.22; N -5.05 1.44 7.19; N 3.78 3.65 7.19; N 1.28 -5.10 7.19; N 5.86 -4.83 4.76; Ti -3.36 1.01 8.35; Ti 2.56 2.41 8.35; Ti 0.81 -3.42 8.35; N 4.23 -4.39 7.22; Ti 4.53 0.25 8.34; Ti 3.66 -2.75 8.34; Ir 6.80 -3.91 -5.54; Ir -5.43 1.57 -7.78; Ir -4.08 3.93 -7.78; Ir 0.00 0.00 -9.91; Ir 5.44 -3.14 -7.77; Ir -8.16 4.72 -3.32; Ir -2.72 0.05 -9.95; Ir 1.40 2.34 -9.96; Ir 1.32 -2.38 -9.96; Ir 2.74 -0.04 -9.95; Ir -1.40 -2.35 -9.95; Ir -1.34 2.39 -9.95; Ir -8.14 3.15 -5.56; Ti -5.43 3.14 8.33; Ti 2.96 -5.62 8.34; Ir 0.00 0.00 10.49; N 7.13 -3.57 7.22; Ti 6.67 -1.80 8.34; Ir -2.69 -0.07 10.53; Ir 1.29 2.37 10.53; Ir 1.41 -2.30 10.53; Ir -1.42 2.37 10.52; Ir -1.34 -2.42 10.52; Ir 2.77 0.04 10.52; Ti 7.55 -5.30 5.98; Ir -4.08 2.38 -9.98; Ir 0.03 4.71 -9.99; Ir 4.07 -2.38 -9.99; Ir -4.09 -2.33 -9.99; Ir -6.80 3.92 -7.78; Ti 5.99 -4.88 8.34; Ir -5.43 0.01 -9.99; Ir -2.73 4.71 -9.99; Ir -4.08 2.39 10.48; Ir -0.03 -4.73 10.48; Ir 4.11 2.34 10.48; Ir 4.14 -2.31 10.66; Ir 2.68 -4.63 10.54; Ir 5.53 -0.01 10.54; Ir -6.77 2.34 -9.98; Ir -5.46 4.70 -9.98; Ti 8.83 -4.05 8.34; Ir 5.37 -4.68 10.66; Ir 6.81 -2.43 10.66; Ir -8.15 4.70 -9.99; Ir 8.11 -4.79 10.54"}, "run_times": ["relaxations with the learned potential PET-MAD, which propose the guest's sites, 3 runs (108 to 187 atoms): 73 to 555 s each on 16 vCPUs (AMD EPYC).", "r²SCAN relaxation, 3 runs (108 to 109 atoms): 135 to 290 s each on 8 vCPUs (AMD EPYC).", "r²SCAN single point, with a search for lower electronic states, in the DFT code (108 atoms): 302 s on 16 vCPUs (AMD EPYC).", "r²SCAN single point, with a search for lower electronic states, in the DFT code, 10 runs (109 to 188 atoms): 39 to 188 s each on one H200.", "r²SCAN single point, with a search for lower electronic states, in the DFT code, 2 runs (108 to 187 atoms): 45 to 178 s each on one H100.", "PBEsol stresses of the perfect crystal, for its lattice, in the DFT code (1 atoms): 5 s on 16 vCPUs (AMD EPYC).", "PBEsol single point, with a search for lower electronic states, in the DFT code (109 atoms): 26 s on one H100.", "PBEsol single point, with a search for lower electronic states, in the DFT code, 6 runs (108 to 188 atoms): 21 to 114 s each on one H200.", "RPBE stresses of the perfect crystal, for its lattice, in the DFT code (1 atoms): 5 s on 16 vCPUs (AMD EPYC).", "RPBE single point, with a search for lower electronic states, in the DFT code, 7 runs (108 to 188 atoms): 22 to 130 s each on one H200.", "r²SCAN relaxation, 11 runs (187 to 188 atoms): 13 to 64 s each on one H200.", "r²SCAN relaxation, 3 runs (188 atoms): 368 to 413 s each on 16 vCPUs (AMD EPYC).", "PBEsol single point, with a search for lower electronic states, in the DFT code, in which at least one calculation stopped for want of memory (188 atoms): 1,534 s on 16 vCPUs (AMD EPYC).", "RPBE single point, with a search for lower electronic states, in the DFT code, in which at least one calculation stopped for want of memory (188 atoms): 1,013 s on 16 vCPUs (AMD EPYC)."]}